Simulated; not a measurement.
{"formula": "Pb2AsI", "space_group": "R-3m", "property": "Bader charges", "method": {"name": "r²SCAN+rVV10, with Bader's analysis of the density", "program": "our DFT code", "known_error": "In our tests on over 100 crystals, our DFT code's and VASP's mean charges of an element differed by 0.01 e in the median, and by about 0.3 e at most, in perchlorates, where our DFT code's match a calculation with all the electrons."}, "notes": ["A Bader charge is not an oxidation state: in a salt it's usually smaller, and in an alloy it also counts how the atoms share the space.", "Our own script averages the atoms' charges, and gives any maximum of the density on a bond between two like atoms of a non-metal or metalloid to those atoms.", "Electrons between the atoms, as in an electride, count as an atom's unless the density has a maximum there.", "The values leave out spin–orbit coupling."], "values": {"mean_charges_e": {"Pb": 0.77, "As": -0.97, "I": -0.56}, "mean_basin_volumes_Å3": {"Pb": 28.0, "As": 30.9, "I": 43.5}}, "structure": {"cell": {"a": 4.4, "c": 23.322}, "sites": [["Pb", "6c", 0, 0, 0.2672], ["As", "3a", 0, 0, 0], ["I", "3b", 0, 0, 0.5]], "relaxed_in": "r²SCAN+rVV10", "starting_structure": "a calculated one, made by putting other elements into a structure from the Materials Project or the Crystallography Open Database and relaxing it with the learned potential PET-OMat"}, "ground_state": {"method": "r²SCAN+rVV10", "program": "our DFT code", "energy_above_hull_meV_per_atom": 0, "magnetic_order": "none"}, "notes_on_the_results": {"notes": ["The remaining notes are on the crystal's structure and ground state.", "Spin–orbit coupling takes the ground state's density of states at the Fermi level from 0.03 to 0.06 per eV per atom."]}, "run_times": {"this_property": ["Our DFT code, r²SCAN+rVV10 single point with Bader charges (4 atoms, 1,728 k-points): 50 s on 4 vCPUs (Intel Xeon)."]}}